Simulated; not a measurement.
{"formula": "Nb4Ir5In", "space_group": "P4/mmm", "property": "relaxed structure and formation energy", "method": {"name": "r²SCAN", "program": "our DFT code", "known_error": "On alloys and other crystals with few anions or none in our tests, it missed measured formation enthalpies by 0.05 eV per atom and volumes by 1.5% on average. Its competing phases and elements may have used any of our builds. Put on one zero, their energies agreed within 0.13 meV per atom in nine of ten, but about one magnetic run in fifty ended in another state."}, "notes": ["A learned potential took the relaxation's first steps, and DFT finished it. No distortion of lower symmetry was looked for, except any that an order of spins or orbitals brings, so the crystal may be unstable against one.", "The values with spin–orbit coupling rest on a further run, with no atom moved. All the others leave it out. In our tests on six compounds, our DFT code and VASP differed by 0.01 eV per atom on average in the coupling's effect on the formation energy.", "The hull is built from a list of measured and predicted phases of these elements, in the same method. Most of those were relaxed by a learned potential and then loosely by DFT, which in a few left the potential's cell as it was.", "In our tests the cohesive energies of 22 transition metals missed by 0.4 eV per atom on average, and a compound carries its elements' errors in proportion.", "The states at the Fermi level are averaged over about 0.1 eV.", "A label such as Nb1 counts that element's sites, in the structure's order.", "The formation energy is relative to bcc Nb, fcc Ir and tetragonal In.", "Our list of phases has no other structure of this formula, so none was compared."], "structure": {"cell": {"a": 2.896, "c": 19.128}, "sites": [["Nb", "2g", 0, 0, 0.0999], ["Nb", "2g", 0, 0, 0.3001], ["Ir", "1c", 0.5, 0.5, 0], ["Ir", "2h", 0.5, 0.5, 0.1997], ["Ir", "2h", 0.5, 0.5, 0.3963], ["In", "1b", 0, 0, 0.5]], "relaxed_in": "r²SCAN", "before_relaxation": {"source": "a calculated one from the Alexandria database", "space_group": "P4/mmm", "cell": {"a": 2.909, "c": 19.323}, "sites": [["Nb", "2g", 0, 0, 0.0999], ["Nb", "2g", 0, 0, 0.2999], ["Ir", "1c", 0.5, 0.5, 0], ["Ir", "2h", 0.5, 0.5, 0.1996], ["Ir", "2h", 0.5, 0.5, 0.3959], ["In", "1b", 0, 0, 0.5]]}}, "values": {"formation_energy_eV_per_atom": -0.519, "energy_above_hull_meV_per_atom": 42, "cohesive_energy_eV_per_atom": 6.89, "band_gap_eV": 0.0, "states_at_fermi_level_per_eV_per_atom": 0.7, "unenhanced_sommerfeld_coefficient_mJ_per_K2_per_mol_of_atoms": 1.64, "density_g_per_cm3": 14.98, "volume_Å3_per_atom": 16.04, "magnetic_order": "none", "formation_energy_with_spin_orbit_eV_per_atom": -0.508, "band_gap_with_spin_orbit_eV": 0.0, "states_at_fermi_level_with_spin_orbit_per_eV_per_atom": 0.71, "dimensions_of_bonding": 3, "is_polar": false, "nearest_neighbours_Å": {"Nb–Ir": 2.75, "Ir–In": 2.85}, "neighbours": {"Nb1": "8 Ir at 2.80 Å and 4 Nb at 2.90 Å [cuboctahedron]", "Nb2": "8 Ir (4 at 2.75 and 4 at 2.81 Å) and 4 Nb at 2.90 Å [cuboctahedron]", "Ir1": "8 Nb at 2.80 Å and 4 Ir at 2.90 Å [cuboctahedron]", "Ir2": "8 Nb (4 at 2.80 and 4 at 2.81 Å) and 4 Ir at 2.90 Å [cuboctahedron]", "Ir3": "4 Nb at 2.75 Å, 4 In at 2.85 Å and 4 Ir at 2.90 Å [cuboctahedron]", "In": "8 Ir at 2.85 Å and 4 In at 2.90 Å [cuboctahedron]"}, "shortest_distances_of_other_pairs_Å": {"Nb–In": 3.82}, "lowest_mixture_of_other_formulas": [{"formula": "NbIr", "space_group": "Cmcm", "share_of_atoms": 0.733, "formation_energy_eV_per_atom": -0.59}, {"formula": "IrIn3", "space_group": "Pnma", "share_of_atoms": 0.133, "formation_energy_eV_per_atom": -0.269, "structure_is_from": "the Materials Project"}, {"formula": "NbIr3", "space_group": "P6_3/mmc", "share_of_atoms": 0.133, "formation_energy_eV_per_atom": -0.687, "structure_is_by_analogy": true}], "energy_above_that_mixture_meV_per_atom": 42}, "notes_on_the_results": {"notes": ["The NbIr₃ in the mixture lies 9 meV per atom below a measured form, which is in space group Pm-3m (COD 1538111).", "No lower state came from starting with parallel or opposed spins. The first, coarse run had moments, which died in the relaxation."]}, "run_times": {"relaxation_and_ground_state": ["The learned potential PET-MAD, first guess at the structure, which DFT may not use (10 atoms): 12 s on 4 vCPUs (AMD EPYC).", "Our DFT code, r²SCAN single point, 11 runs: from 8 s (10 atoms, 196 k-points, light settings) to 34 s (20 atoms, 98 k-points, spin-polarised, light settings) on 4 vCPUs (AMD EPYC), summing to 3.7 min.", "Our DFT code, r²SCAN relaxation, 3 runs (10 atoms): from 13 s (576 k-points, 4 steps) to 17 s (242 k-points, spin-polarised, 5 steps) on 16 vCPUs (AMD EPYC), summing to 45 s.", "Our DFT code, r²SCAN single point with band energies (10 atoms, 288 k-points, bands at 155 k-points): 11 s on 16 vCPUs (AMD EPYC).", "Our DFT code, r²SCAN single point with density of states (10 atoms, 100 k-points, 800-point k-mesh for the density of states): 20 s on 4 vCPUs (AMD EPYC).", "Our DFT code, r²SCAN+SOC single point with density of states (10 atoms, 100 k-points, 800-point k-mesh for the density of states): 22 s on 16 vCPUs (AMD EPYC).", "Together these used 38 vCPU-minutes."]}}